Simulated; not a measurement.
{"title": "A matched pair for the selective deposition of Ru: Ru(tmm)(CO)₃, with BuCN as the inhibitor, on Ru(0001) and on SiO₂", "precursor": "Ru(tmm)(CO)₃ [tricarbonyl(trimethylenemethane)ruthenium]", "inhibitor": "BuCN [pentanenitrile]", "series": ["Selective deposition: Ru(tmm)(CO)₃ [tricarbonyl(trimethylenemethane)ruthenium], after each inhibitor, on two surfaces. The first is bare Ru(0001), and the second is amorphous SiO₂ with 4.1 OH per nm²"], "method": "Plane-wave PAW DFT, on periodic slabs. Learned potentials quenched any glass and proposed the poses and paths, and r²SCAN+rVV10 refined the lowest, so it gives the structures, bond lengths and charges. The other functionals' energies are single points on those structures, with hybrids only where the slab has a gap. A lower pose or path may exist, and only a few sorts of first reaction were searched. On a layer those were up to three sorts at what is left of the surface, and one attack on the inhibitor.", "known_errors": "Such calculations failed our test of whether they predict a measured selectivity. A kinetic rule, which we fixed beforehand, turned their energies into a call of growth on one surface, on the other, or with no selectivity. It was right for 22 of 50 published cases (44%), where always saying “no selectivity” is right for 25. Of the 25 selective cases it got 6 and had 3 backwards, and it called 9 of the other 25 selective. Where all the functionals agreed it was right for 19 of 38. On 24 further cases it got 11, as does that same guess. This tests the slabs, the energies and that rule together, and says nothing of any one energy's accuracy. The simpler comparisons of rates that are given here weren't tested themselves, and neither they nor the methods' agreement should be read as a forecast of whether or where a film grows. Each surface is one small, ideal patch, which is taken to stay as it is. A rate is that of the most reactive site that was found, however scarce, so a face with few such sites can seem as reactive as one with many. Steps, grain boundaries, dirt, later reactions, the precursor's decomposition in the gas and the growth of nuclei are left out, so a ratio of first steps' rates isn't a film's selectivity. This method's transition states missed our check against measurements: r²SCAN+rVV10 put 18 of 19, mostly of small molecules on silicon and metals, lower against the gas than experiments do, and was off by 0.38 eV on average (76% of their mean size, or 3.7 decades in a rate at 250 °C), and rev-vdW-DF2 by 0.30 eV (59%). A second check judged r²SCAN+rVV10's mean errors by pass marks that we fixed beforehand. Its measurements are mostly of small molecules, and its desorptions mostly of weakly bound ones, near 200 K. The 55 free-energy barriers to desorption from metals were 22% off, mostly too high, which passes, but is no better than guessing one value for all (rev-vdW-DF2 was 30% off, mostly too low, and misses). Without Au and Ag r²SCAN+rVV10's error is 32%, which would miss. The 31 on bare oxides and graphite were 18% off, which passes (rev-vdW-DF2 was 29% off, and misses). The 20 prefactors of desorption were 1.5 decades off, mostly too high, which only just passes, but is no better than guessing one value for all. The 16 free-energy barriers to a first reaction on metals were 26% off, mostly too low, which misses (rev-vdW-DF2 was 26% off, mostly too low, and misses). The 14 free-energy barriers to a layer's decomposition on metals were 51% off, mostly too high, which misses, and is no better than guessing one value for all (rev-vdW-DF2 was 50% off, and misses). The worst was four times too high, in a perfect layer that left its fragments no free site, and 3 more layers gave no value. The 10 chances that a precursor reacts at a collision were 4.2 decades off, too high in 8, which misses, and is no better than guessing one value for all (rev-vdW-DF2 was 4.0 decades off, too high in 8, and misses). About half of those references are our estimates from the dose that saturates a face, whereas the calculation is for its best site. The 12 chances that H₂ or CH₄ reacts at a collision with a metal were 1.6 decades off, too high in 12, which passes (rev-vdW-DF2 was 1.0 decades off, too high in 10, and passes). The 43 full layers' densities were 27% off, which misses. On metals the outcome was right for 42 of 43 molecules that react on heating, and 18 of 27 that leave whole, which misses. Another 5 of its slowest cases hadn't ended. No rate was checked for a precursor of Mo, Ru or Hf, on a native oxide, or for any precursor on a layer. The SiO₂ slab isn't in its lowest form. The values here count from the slab as it was prepared, unless they say otherwise.", "definitions": "Energies are electronic ones, in eV, with no zero-point term. A binding energy, a top and a reaction energy count from the surface and the molecule apart, and are negative where they lie lower. A reaction's top is its highest saddle, or what stands in for one, and its products may lie higher still. Its barrier is that top above the whole molecule's bound state, as it's given. No barrier was searched between that state and the gas or a path's start, so the desorption barrier is taken as the binding's size. A reaction's values are those of the site where its path was followed, and its product may lie lower at another. A table of the fastest reaction's rates takes each method's own fastest at each temperature. But on a layer each reaction's way in from the gas was followed too, and gives the top where it's the harder step. A star marks what is bound to the surface, and ·H a molecule or ligand that has taken up a hydrogen.", "rates": {"about": "Rates are by transition-state theory, from each named method's energies on r²SCAN+rVV10's structures, with a value for each temperature. The spread is the range of the methods' logarithms. rev-vdW-DF2 and optB88-vdW are close kin, so their agreement shows little. Gases are ideal, with their translation, rigid rotation, symmetry number and spin. Calculated vibrations are r²SCAN+rVV10's harmonic ones, of the whole molecule and of the surface's light atoms that it engages. A small imaginary one counts as real, and any under 50 cm⁻¹ is raised to that. Estimated vibrations come from a rule of ours, which turns a gas's rigid motions into soft vibrations and is fitted to calculated ones, so their prefactors are only typical ones. On 919 calculated states, most of them outside that fit, it misses the free energy's thermal part by 12% on average (about 13-fold in a rate at 280 °C), and by far more with bulky ligands, so it's shifted to match a like calculated state where there is one. For a bulky precursor that is bonded or reacting on an insulator's layer, that shift instead comes from fits of ours to how tightly its structure is held, made on about 4,000 calculated states. With each face left out in turn, they miss those states' thermal part by 5% on average (about threefold in a rate at 250 °C). They're less sure in the most crowded states, and at a top that is no saddle. On a conductor's layer the same fits are used, and are less sure, since they were made on insulators. They're corrected there by half of their mean miss on the clean face, for that precursor or else for others. Every site is taken to cover 0.2 nm², to match the calculated one, to ignore its neighbours and to trap each molecule that strikes it while it's empty. Desorption follows from that by detailed balance. “At once” marks a constant over kT/h, about 10¹³ s⁻¹, where this theory fails and no spread is given. A reaction's rate is how fast an unreacted site is converted for good, if that were its only reaction. A product can fall back until its by-product leaves, or until a further step uses it up, which is assumed to take a second. Only the time that a site spends unreacted is counted, so a rate can exceed that step's. An H atom that splits off an arriving molecule on a metal is assumed not to return. The rate includes the wait for a molecule, so it can't exceed the collisions, and methods that all reach that limit may still differ on the barrier. Tunnelling, other conformers and a weakly bound molecule's free gliding are left out, so the spread isn't the whole error. These are single steps on an ideal face, and not rates of growth.", "celsius": [150, 250, 350], "pressures_Pa": {"precursor": 10, "inhibitor": 100}}, "surfaces": {"Ru(0001)": {"is": "bare Ru(0001)", "work_function_eV": {"r²SCAN+rVV10": 5.15}}, "SiO₂": {"is": "amorphous SiO₂ with 4.1 OH per nm²", "note": "This is one patch of 1.5 nm² of one glass, whose sites differ from each other and from other patches'. It has strained small rings, and hollows about 5 Å deep.", "its_form_here": "These are the values of another form of the surface, 0.02 eV below the prepared one in r²SCAN+rVV10, to which it relaxed once a molecule was taken off.", "slab's_band_edges_from_the_vacuum_eV": {"r²SCAN+rVV10": {"highest_filled": -7.92, "lowest_empty": -1.73}, "HSE06-D3(BJ)": {"highest_filled": -8.86, "lowest_empty": -1.55}}}}, "precursor_on_the_clean_surfaces": {"Ru(0001)": {"cell": "1.01 nm², 64 atoms before the gas, 3×3 k-points and 540 eV", "doubts": ["Some of these results are doubtful; see the notes after them."], "whole_molecule": {"held_by": "10 bonds between its C and the face's Ru, 3 bonds between its Ru and the face's Ru and 1 bond between its O and the face's Ru", "shortest_distances_Å": {"its C to the face's Ru": 2.0, "its Ru to the face's Ru": 2.66, "its O to the face's Ru": 2.19}, "its_most_stretched_bond": "Ru–C, by 61%", "bader_charge_of_the_bound_molecule_e": -1.39, "binding_energy_eV": {"r²SCAN+rVV10": -4.17, "rev-vdW-DF2": -3.54, "optB88-vdW": -3.2, "spread": "0.97 eV (23%)"}, "vibrations": "calculated", "desorption": {"log10_prefactor_per_second_at_250_C": 18.9, "log10_rate_constant_per_second": {"r²SCAN+rVV10": [-32.3, -22.5, -15.8], "rev-vdW-DF2": [-24.7, -16.3, -10.7], "optB88-vdW": [-20.7, -13.1, -8.0], "spread": [11.6, 9.4, 7.8]}}}, "fastest_reaction_by_r²SCAN+rVV10_at_250_C": {"equation": "Ru(tmm)(CO)₃ → C₇H₅O₃Ru* + H*, by C–H scission", "doubts": ["Its top is the highest structure on the lowest way through all that DFT's search calculated, and may be no true saddle.", "Some of these results are doubtful; see the notes after them."], "sort": "scission of one of its C–H bonds", "lengths_at_its_top_Å": {"C–H, parting": 1.57}, "bader_charge_of_the_gas's_atoms_at_its_end_e": -1.74, "barrier_eV": {"r²SCAN+rVV10": 0.26, "rev-vdW-DF2": 0.26, "optB88-vdW": 0.31, "spread": "0.05 eV (19%)"}, "top_eV": {"r²SCAN+rVV10": -3.91, "rev-vdW-DF2": -3.27, "optB88-vdW": -2.89, "spread": "1.02 eV (26%)"}, "reaction_energy_eV": {"r²SCAN+rVV10": -4.55, "rev-vdW-DF2": -3.88, "optB88-vdW": -3.49, "spread": "1.06 eV (23%)"}, "vibrations": "calculated", "log10_prefactor_per_second_at_250_C": 13.1, "notes_on_the_results": {"doubts": ["An approximate top stands in for its transition state, so its rate is rough."]}}, "log10_rate_of_the_fastest_reaction_per_site_per_second": {"r²SCAN+rVV10": [4.2, 4.2, 4.1], "rev-vdW-DF2": [4.2, 4.2, 4.1], "optB88-vdW": [4.2, 4.2, 4.1], "spread": [0.0, 0.0, 0.0]}, "other_reactions": [{"equation": "Ru(tmm)(CO)₃ → Ru(tmm)(CO)₂* + CO*", "doubts": ["Some of these results are doubtful; see the notes after them."], "r²SCAN+rVV10": {"reaction_energy_eV": -4.26}, "notes_on_the_results": {"doubts": ["At 250 °C its product mostly falls back.", "Its top has no imaginary vibration among the atoms that were moved, so it's very flat, or needs more of the face to move.", "Its reaction energy is that of a lower form of the product, to which no way was calculated."]}}], "notes_on_the_results": {"doubts": ["The bound molecule has a bond far longer than in the gas (Ru–C, by 61%), so it's only loosely called whole. Its binding, and the barriers that count from it, are those of a molecule that has already opened or partly come apart."]}}, "SiO₂": {"cell": "1.45 nm², 101 atoms before the gas, 1×1 k-points and 540 eV", "whole_molecule": {"held_by": "1 hydrogen bond between its O and the face's H", "shortest_distances_Å": {"its O to the face's H": 2.04}, "bader_charge_of_the_bound_molecule_e": 0.04, "binding_energy_eV": {"r²SCAN+rVV10": -0.86, "rev-vdW-DF2": -0.73, "optB88-vdW": -1.06, "HSE06-D3(BJ)": -0.93, "ωB97M-V": -0.89, "spread": "0.33 eV (38%)"}, "vibrations": "calculated", "desorption": {"log10_prefactor_per_second_at_250_C": 17.6, "log10_rate_constant_per_second": {"r²SCAN+rVV10": [8.8, 10.5, 11.6], "rev-vdW-DF2": [10.3, 11.7, 12.7], "optB88-vdW": [6.3, 8.5, 9.9], "HSE06-D3(BJ)": [7.9, 9.8, 11.0], "ωB97M-V": [8.4, 10.2, 11.4], "spread": [4.0, 3.2, 2.8]}}}, "fastest_reaction_by_r²SCAN+rVV10_at_250_C": {"equation": "O–H* + Ru(tmm)(CO)₃ → O–Ru(CO)₃(tmm·H)*", "doubts": ["Some of these results are doubtful; see the notes after them."], "sort": "addition of the face's O–H to its tmm ligand and its Ru", "lengths_at_its_top_Å": {"O–H, parting": 1.51, "H–C, forming": 1.3, "Ru–O, forming": 3.41}, "bader_charge_of_the_gas's_atoms_at_its_end_e": 0.73, "barrier_eV": {"r²SCAN+rVV10": 1.03, "rev-vdW-DF2": 0.96, "optB88-vdW": 0.96, "HSE06-D3(BJ)": 1.05, "ωB97M-V": 1.02, "spread": "0.09 eV (9%)"}, "top_eV": {"r²SCAN+rVV10": 0.17, "rev-vdW-DF2": 0.24, "optB88-vdW": -0.1, "HSE06-D3(BJ)": 0.12, "ωB97M-V": 0.13, "spread": "0.34 eV (200%)"}, "reaction_energy_eV": {"r²SCAN+rVV10": -1.23, "rev-vdW-DF2": -1.05, "optB88-vdW": -1.39, "HSE06-D3(BJ)": -1.19, "ωB97M-V": -1.33, "spread": "0.34 eV (28%)"}, "vibrations": "calculated", "log10_prefactor_per_second_at_250_C": 12.0, "notes_on_the_results": {"doubts": ["By r²SCAN+rVV10 at 250 °C its product mostly falls back, so its rate rests on the assumed further step, and would be higher if that is quicker.", "Its reaction energy is that of a lower form of the product, to which no way was calculated."]}}, "log10_rate_of_the_fastest_reaction_per_site_per_second": {"r²SCAN+rVV10": [-3.4, -3.8, -5.5], "rev-vdW-DF2": [-4.3, -5.5, -6.9], "optB88-vdW": [-0.3, -2.2, -4.2], "HSE06-D3(BJ)": [-2.8, -4.1, -5.8], "ωB97M-V": [-3.0, -3.0, -4.6], "spread": [4.0, 3.3, 2.7]}, "other_reactions": [{"equation": "Ru(tmm)(CO)₃ → Ru(tmm)(CO)₂* + CO", "doubts": ["Some of these results are doubtful; see the notes after them."], "r²SCAN+rVV10": {"reaction_energy_with_the_by_product_in_the_gas_eV": 0.93}, "notes_on_the_results": {"doubts": ["Its saddle is very loose, or another motion's."]}}]}}, "inhibitor_on_the_clean_surfaces": {"Ru(0001)": {"cell": "1.01 nm², 64 atoms before the gas, 3×3 k-points and 510 eV", "whole_molecule": {"held_by": "3 bonds between its N and the face's Ru and 3 bonds between its C and the face's Ru", "shortest_distances_Å": {"its N to the face's Ru": 2.03, "its C to the face's Ru": 2.16}, "its_most_stretched_bond": "C–N, by 16%", "bader_charge_of_the_bound_molecule_e": -0.85, "binding_energy_eV": {"r²SCAN+rVV10": -2.47, "rev-vdW-DF2": -2.15, "optB88-vdW": -2.03, "spread": "0.44 eV (18%)"}, "vibrations": "calculated", "desorption": {"log10_prefactor_per_second_at_250_C": 18.8, "log10_rate_constant_per_second": {"r²SCAN+rVV10": [-10.7, -5.0, -1.2], "rev-vdW-DF2": [-6.9, -1.9, 1.4], "optB88-vdW": [-5.5, -0.8, 2.3], "spread": [5.2, 4.2, 3.5]}}}, "fastest_reaction_by_r²SCAN+rVV10_at_250_C": {"equation": "BuCN → C₅H₈N* + H*, by C–H scission", "doubts": ["Some of these results are doubtful; see the notes after them."], "sort": "scission of one of its C–H bonds", "lengths_at_its_top_Å": {"C–H, parting": 1.6}, "bader_charge_of_the_gas's_atoms_at_its_end_e": -1.32, "barrier_eV": {"r²SCAN+rVV10": 0.75, "rev-vdW-DF2": 0.74, "optB88-vdW": 0.85, "spread": "0.11 eV (15%)"}, "top_eV": {"r²SCAN+rVV10": -1.73, "rev-vdW-DF2": -1.41, "optB88-vdW": -1.18, "spread": "0.55 eV (32%)"}, "reaction_energy_eV": {"r²SCAN+rVV10": -2.36, "rev-vdW-DF2": -1.96, "optB88-vdW": -1.71, "spread": "0.65 eV (28%)"}, "vibrations": "calculated", "log10_prefactor_per_second_at_250_C": 12.8, "notes_on_the_results": {"doubts": ["By r²SCAN+rVV10 at 250 °C its H could return within a second, so its rate holds only if that H is carried off."]}}, "log10_rate_of_the_fastest_reaction_per_site_per_second": {"r²SCAN+rVV10": [5.1, 5.4, 5.4], "rev-vdW-DF2": [5.1, 5.4, 5.4], "optB88-vdW": [4.1, 5.3, 5.4], "spread": [1.0, 0.1, 0.0]}}, "SiO₂": {"cell": "1.45 nm², 101 atoms before the gas, 1×1 k-points and 540 eV", "whole_molecule": {"held_by": "2 hydrogen bonds between its N and the face's H", "shortest_distances_Å": {"its N to the face's H": 1.78}, "bader_charge_of_the_bound_molecule_e": 0.05, "binding_energy_eV": {"r²SCAN+rVV10": -1.25, "rev-vdW-DF2": -1.19, "optB88-vdW": -1.45, "HSE06-D3(BJ)": -1.32, "ωB97M-V": -1.25, "spread": "0.26 eV (21%)"}, "vibrations": "calculated", "desorption": {"log10_prefactor_per_second_at_250_C": 18.2, "log10_rate_constant_per_second": {"r²SCAN+rVV10": [4.6, 7.2, 9.0], "rev-vdW-DF2": [5.2, 7.7, 9.4], "optB88-vdW": [2.1, 5.2, 7.3], "HSE06-D3(BJ)": [3.7, 6.5, 8.3], "ωB97M-V": [4.6, 7.2, 8.9], "spread": [3.1, 2.5, 2.1]}}}, "fastest_reaction_by_r²SCAN+rVV10_at_250_C": {"equation": "O–H* + BuCN → O–(BuCN·H)*", "doubts": ["Some of these results are doubtful; see the notes after them."], "sort": "addition of the face's O–H across its C≡N bond", "lengths_at_its_top_Å": {"O–H, parting": 1.35, "H–N, forming": 1.16, "C–O, forming": 2.01}, "bader_charge_of_the_gas's_atoms_at_its_end_e": 0.2, "barrier_eV": {"r²SCAN+rVV10": 1.8, "rev-vdW-DF2": 1.73, "optB88-vdW": 1.91, "HSE06-D3(BJ)": 2.05, "ωB97M-V": 2.2, "spread": "0.47 eV (26%)"}, "top_eV": {"r²SCAN+rVV10": 0.55, "rev-vdW-DF2": 0.54, "optB88-vdW": 0.46, "HSE06-D3(BJ)": 0.73, "ωB97M-V": 0.95, "spread": "0.49 eV (89%)"}, "reaction_energy_eV": {"r²SCAN+rVV10": -0.51, "rev-vdW-DF2": -0.38, "optB88-vdW": -0.46, "HSE06-D3(BJ)": -0.51, "ωB97M-V": -0.38, "spread": "0.13 eV (25%)"}, "vibrations": "calculated", "log10_prefactor_per_second_at_250_C": 12.8, "notes_on_the_results": {"doubts": ["By r²SCAN+rVV10 at 250 °C its product mostly falls back, so its rate rests on the assumed further step, and would be higher if that is quicker.", "Another proposed path, which might be lower, came to nothing in DFT."]}}, "log10_rate_of_the_fastest_reaction_per_site_per_second": {"r²SCAN+rVV10": [-9.8, -9.8, -10.4], "rev-vdW-DF2": [-10.8, -11.0, -11.4], "optB88-vdW": [-12.8, -10.7, -10.8], "HSE06-D3(BJ)": [-10.7, -9.8, -10.4], "ωB97M-V": [-11.7, -11.1, -11.5], "spread": [3.0, 1.3, 1.1]}}}, "inhibitor_layers": {"Ru(0001)": {"form": "a layer of C₅H₈N from BuCN, held by N–Ru and C–Ru bonds (BuCN → C₅H₈N* + ½ H₂)", "molecules_in_the_cell": 4, "molecules_per_nm2": 2.5, "height_Å": 4.1, "bonds_to_the_face": {"C–Ru": {"for_each_molecule": 3.8, "mean_Å": 2.21}, "N–Ru": {"for_each_molecule": 3.0, "mean_Å": 2.1}}, "share_of_the_face_hidden_from_above": 0.85, "widest_opening_from_above_Å": 2.6, "widest_opening_with_one_missing_Å": 4.7, "energy_of_adding_the_first_eV": {"r²SCAN+rVV10": -1.81, "rev-vdW-DF2": -1.51, "optB88-vdW": -1.32, "spread": "0.49 eV (27%)"}}, "SiO₂": {"no_layer": "No layer was built, since by r²SCAN+rVV10 the whole molecule leaves within a second even at 100 °C, and no reaction that was found would leave a lasting product within an hour at 1 kPa and up to 400 °C."}}, "precursor_on_a_full_layer": {"Ru(0001)": {"cell": "1.57 nm², with 156 atoms in the slab and its layer, 2×2 k-points and a cutoff of 540 eV", "not_searched": ["No attack on the inhibitor was searched, since none of the usual sorts suits it and this precursor."], "whole_molecule": {"held_by": "no bond or hydrogen bond, going by distances", "shortest_distances_Å": {"its H to the face's Ru": 3.04}, "height_of_its_Ru_above_the_undisturbed_layer's_highest_heavy_atom_Å": 2.7, "bader_charge_of_the_bound_molecule_e": -0.03, "binding_energy_eV": {"r²SCAN+rVV10": -0.73, "rev-vdW-DF2": -0.61, "optB88-vdW": -0.85, "spread": "0.24 eV (33%)"}, "vibrations": "estimated", "desorption": {"log10_prefactor_per_second_at_250_C": 17.6, "log10_rate_constant_per_second": {"r²SCAN+rVV10": [10.2, 11.6, 12.6], "rev-vdW-DF2": [11.7, 12.8, "at once"], "optB88-vdW": [8.8, 10.5, 11.6], "spread": [2.9, 2.3, null]}}}, "fastest_reaction_by_r²SCAN+rVV10_at_250_C": {"equation": "Ru(tmm)(CO)₃ → C₇H₅O₃Ru* + H*, by C–H scission", "doubts": ["Some of these results are doubtful; see the notes after them."], "sort": "scission of one of its C–H bonds", "lengths_at_its_top_Å": {"C–H, parting": 1.62}, "barrier_eV": {"r²SCAN+rVV10": 1.09, "rev-vdW-DF2": 1.21, "optB88-vdW": 1.25, "spread": "0.16 eV (15%)"}, "top_eV": {"r²SCAN+rVV10": 0.36, "rev-vdW-DF2": 0.6, "optB88-vdW": 0.4, "spread": "0.24 eV (67%)"}, "reaction_energy_eV": {"r²SCAN+rVV10": -0.09, "rev-vdW-DF2": 0.22, "optB88-vdW": 0.04, "spread": "0.31 eV"}, "vibrations": "estimated", "log10_prefactor_per_second_at_250_C": 12.1, "notes_on_the_results": {"doubts": ["By r²SCAN+rVV10 at 250 °C its H could return within a second, so its rate holds only if that H is carried off."]}}, "log10_rate_of_the_fastest_reaction_per_site_per_second": {"r²SCAN+rVV10": [-4.2, -3.8, -3.4], "rev-vdW-DF2": [-7.1, -6.1, -5.3], "optB88-vdW": [-4.8, -4.2, -3.7], "spread": [2.9, 2.3, 1.9]}}}, "precursor_on_a_layer_with_one_molecule_missing": {"Ru(0001)": {"cell": "1.57 nm², with 142 atoms in the slab and its layer, 2×2 k-points and a cutoff of 540 eV", "not_searched": ["No attack on the inhibitor was searched, since none of the usual sorts suits it and this precursor."], "whole_molecule": {"held_by": "bonding of its C to the face's Ru, bonding of its Ru to an inhibitor's N, bonding of its Ru to the face's Ru and bonding of its O to the face's Ru", "shortest_distances_Å": {"its Ru to an inhibitor's N": 2.13, "its C to the face's Ru": 1.93}, "height_of_its_Ru_above_the_undisturbed_layer's_highest_heavy_atom_Å": -0.5, "bader_charge_of_the_bound_molecule_e": -0.64, "binding_energy_eV": {"r²SCAN+rVV10": -3.35, "rev-vdW-DF2": -2.82, "optB88-vdW": -2.81, "spread": "0.54 eV (16%)"}, "vibrations": "estimated", "desorption": {"log10_prefactor_per_second_at_250_C": 19.1, "log10_rate_constant_per_second": {"r²SCAN+rVV10": [-20.6, -13.0, -7.8], "rev-vdW-DF2": [-14.3, -7.9, -3.6], "optB88-vdW": [-14.2, -7.8, -3.5], "spread": [6.4, 5.2, 4.3]}}}, "fastest_reaction_by_r²SCAN+rVV10_at_250_C": {"equation": "Ru(tmm)(CO)₃ → C₇H₅O₃Ru* + H*, by C–H scission", "doubts": ["Some of these results are doubtful; see the notes after them."], "sort": "scission of one of its C–H bonds", "lengths_at_its_top_Å": {"C–H, parting": 1.67}, "barrier_eV": {"r²SCAN+rVV10": 0.48, "rev-vdW-DF2": 0.46, "optB88-vdW": 0.52, "spread": "0.06 eV (12%)"}, "top_eV": {"r²SCAN+rVV10": -2.87, "rev-vdW-DF2": -2.36, "optB88-vdW": -2.29, "spread": "0.58 eV (20%)"}, "reaction_energy_eV": {"r²SCAN+rVV10": -3.3, "rev-vdW-DF2": -2.77, "optB88-vdW": -2.72, "spread": "0.58 eV (18%)"}, "vibrations": "estimated", "log10_prefactor_per_second_at_250_C": 12.8, "notes_on_the_results": {"doubts": ["By r²SCAN+rVV10 at 250 °C its H could return within a second, so its rate holds only if that H is carried off."]}}, "log10_rate_of_the_fastest_reaction_per_site_per_second": {"r²SCAN+rVV10": [4.2, 4.2, 4.1], "rev-vdW-DF2": [4.2, 4.2, 4.1], "optB88-vdW": [4.2, 4.2, 4.1], "spread": [0.0, 0.0, 0.0]}, "other_reactions": [{"equation": "Ru(tmm)(CO)₃ → Ru(tmm)(CO)₂* + CO*", "doubts": ["Some of these results are doubtful; see the notes after them."], "r²SCAN+rVV10": {"reaction_energy_eV": -3.37}, "notes_on_the_results": {"doubts": ["At 250 °C its product mostly falls back.", "Its saddle wasn't followed down to the reactants and the products.", "Its own way in had a hump, which isn't counted, since in the learned potential another pose gets to the face more easily. No path between the two was searched.", "The search moved inhibitors by up to 2.5 Å across the face, and the energies include that. No barrier to those moves was calculated, so the layer may block more than this shows."]}}]}}, "comparison": {"about": "These are calculated steps on ideal slabs, and no forecast of whether or where a film grows, even where the methods agree. A rule that we built on such steps called 22 of 50 published cases of selective deposition rightly (44%), where always saying “no selectivity” gets 25. What follows comes from the same states as the rates above. The precursor's uptake is how often an empty site gains it for at least a second. Where the bound molecule stays that long, every collision is assumed to count, less any that a calculated saddle before that state turns back. Otherwise it's the collisions times the chance of its likeliest reaction that leaves its central atom there. It has a range where a product can fall back or carry that atom off, or where the whole molecule, if it ignored its neighbours, would fill most sites but leaves within a second, as the further step that uses that state up takes a second or no time. Where r²SCAN+rVV10 has a by-product leave within that second, its calculated exit is the further step, and gives no range. By our own criterion the inhibitor stays where a lone molecule takes the layer's form within 100 s at 100 Pa, and then can't return to the gas within a second. A form that loses an H to a metal, or an acidic one to a bare metallic nitride's N or a metal's adsorbed O (whose hop to the metal is assumed), stays instead unless it's over 0.2 eV uphill in free energy, with that H adsorbed or gone as H₂ at 0.1 Pa, and always where we lack the H's energy. The layer is then taken to be complete, unless heat removes one of its molecules, or takes one over the top of a scission on a metal (other than a β hydrogen's), within a second, which may only thin it, and the precursor then has no rate. Nor has it where a form that wouldn't last crosses such a top, or loses one of two fragments other than H, sooner than it returns to the gas. Otherwise, where no form stays the surface is taken to be clean, though a few molecules may still break there, and where only another form does, whose layer wasn't calculated, the precursor has no rate. A layer is full by our own cut-off on what a further molecule gains, and a missing molecule's site is as it was before the inhibitor came. Further bonds, cross-links and reactions of a molecule's leftover ligands are left out, and only a few sorts of loss were searched. A form that has given off a by-product is assumed not to return, though on a hydroxylated oxide it might, by taking a neighbouring OH's proton.", "the_inhibitor's_fate": {"Ru(0001)": {"note": "These leave out its decomposition, which has no calculated rate.", "r²SCAN+rVV10": ["stays unless it decomposes", "stays unless it decomposes", "stays unless it decomposes"], "rev-vdW-DF2": ["stays unless it decomposes", "stays unless it decomposes", "stays unless it decomposes"], "optB88-vdW": ["stays in another form", "stays unless it decomposes", "stays unless it decomposes"]}, "SiO₂": {"r²SCAN+rVV10": ["doesn't stay", "doesn't stay", "doesn't stay"], "rev-vdW-DF2": ["doesn't stay", "doesn't stay", "doesn't stay"], "optB88-vdW": ["doesn't stay", "doesn't stay", "doesn't stay"], "HSE06-D3(BJ)": ["doesn't stay", "doesn't stay", "doesn't stay"], "ωB97M-V": ["reacts too slowly to stay", "doesn't stay", "doesn't stay"]}}, "log10_of_the_precursor's_uptake_on_Ru(0001)_over_that_on_SiO₂": {"without the inhibitor": {"r²SCAN+rVV10": [7.6, 8.0, "7.0 to 9.6"], "rev-vdW-DF2": [8.5, "7.9 to 9.6", "7.5 to 11.0"], "optB88-vdW": [4.5, "4.7 to 6.4", "4.8 to 8.3"], "spread": [4.0, 3.3, 2.7]}}, "at_250_C": {"the inhibitor": "By r²SCAN+rVV10, on Ru(0001) the inhibitor stays unless it decomposes, and on SiO₂ it doesn't stay. On Ru(0001) no rate is given for the layer's loss by heat or H₂. The film's own surface is like Ru(0001), so in this model further doses of the inhibitor would fare on the film as they do there.", "without the inhibitor": "By r²SCAN+rVV10, on Ru(0001) the precursor binds by 4.2 eV and stays, and is assumed to be taken up at every collision, which is an upper limit, as any barrier on its way in is left out. On Ru(0001) its bound state already has a bond far longer than in the gas, and so is partly reacted. On SiO₂ the precursor is taken up by reacting (O–H* + Ru(tmm)(CO)₃ → O–Ru(CO)₃(tmm·H)*), at about 10^-4 s⁻¹. Its calculated uptake is at least tenfold faster on Ru(0001) by all 3 methods."}}, "run_times": {"about": "Measured hours of all the calculations that this pair draws on, most of which other records share. A card is a GPU.", "programs": ["dft", "dft", "PET-MAD-S 1.6.0", "dft-python", "simple-dftd3 1.7"], "r²SCAN+rVV10": {"core_hours": 1335.49}, "rev-vdW-DF2": {"core_hours": 137.6}, "optB88-vdW": {"core_hours": 173.39}, "HSE06-D3(BJ)": {"core_hours": 11.0, "card_hours": 0.05}, "ωB97M-V": {"core_hours": 21.62, "card_hours": 0.12}, "searches, and other runs": {"core_hours": 332.96, "card_hours": 0.23}}}